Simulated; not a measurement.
{"formula": "Fe5Co6Zn", "space_group": "Immm", "property": "magnetocrystalline anisotropy and orbital moments", "method": {"name": "r²SCAN with spin–orbit coupling, in the projected form, by second variation, summed by tetrahedra, without the spins' canting", "program": "dft", "known_error": "On 20 ferromagnetic metals in our tests, given their measured structures and orders, it had the measured easy direction for 16 and the anisotropy constant within a factor of two for 10, but another order can reverse its sign. r²SCAN has no unique form for spins that can tilt. On 60 random magnets with small cells, in the DFT code but with smearing, older PAW data and coarser k-meshes, the spin–orbit part in its multicollinear form, which we trust less, differed from the projected form's by a median of 21%, and had the other sign for 6."}, "notes": ["The anisotropy field is 2K/M, the magnetic hardness is √(K/μ₀M²), and the bound on the energy product is for a coercivity as large as that field.", "The anisotropy is for 0 K, and includes the dipolar energy. We haven't tested the orbital moments against measurements.", "An element's sites are numbered as they come in the structure.", "The remaining notes are on the crystal's structure and ground state.", "r²SCAN puts the magnetic metals Cr, Fe and Co too low in energy beside many of their compounds, so one that has been made can seem unstable, most of all where that element is among its competing phases.", "r²SCAN can give a metal moments that are too large, or that the real one lacks, and can choose the wrong order."], "structure": {"cell": {"a": 4.003, "b": 5.676, "c": 12.017}, "sites": [["Fe", "2a", 0, 0, 0], ["Fe", "4i", 0, 0, 0.3362], ["Fe", "4j", 0.5, 0, 0.167], ["Co", "4h", 0, 0.2589, 0.5], ["Co", "8l", 0, 0.2453, 0.1701], ["Zn", "2d", 0.5, 0, 0.5]], "relaxed_in": "r²SCAN", "starting_structure": "a calculated one from the Alexandria database"}, "values": {"anisotropy_constant_MJ_per_m3": 0.035, "anisotropy_energy_meV_per_magnetic_atom": 0.0027, "easy_axis": "c", "hard_axis": "a", "direction_is_clear_of_the_k_point_error": true, "anisotropy_field_T": 0.043, "magnetic_hardness_parameter": 0.1, "bound_on_the_energy_product_kJ_per_m3": 69, "spin_magnetisation_T": 2.05, "orbital_moments_μB": {"spins along c": {"Fe1": 0.048, "Fe2": 0.05, "Fe3": 0.05, "Co1": 0.054, "Co2": 0.064}, "spins along b": {"Fe1": 0.051, "Fe2": 0.048, "Fe3": 0.049, "Co1": 0.059, "Co2": 0.061}}}, "ground_state": {"method": "r²SCAN", "program": "dft", "energy_above_hull_meV_per_atom": 7, "magnetic_order": "ferromagnetic"}, "notes_on_the_results": {"notes": ["Spin–orbit coupling is added to the collinear state by second variation. In r²SCAN the spin moments within atomic spheres are Fe1 2.99, Fe2 3.00, Fe3 3.02, Co1 1.72, Co2 1.80, Zn −0.09 μB. The magnetic atoms are taken to be those of Fe1, Fe2, Fe3, Co1 and Co2.", "The easiest direction is c. Spins along b cost 0.0027 meV per magnetic atom more, and along a, the hardest, 0.0054. The barrier between the first two is K = 0.0354 MJ/m³, to within about 0.0111 from the k-points and how they are summed.", "In meV per magnetic atom, the energy along b less that along c is made of +0.0035 from spin–orbit coupling in second variation with smearing, −0.0002 from removing the smearing and −0.0006 from the dipolar fields between the atoms (without a sample's shape). Half the change in each element's spin–orbit energy is Fe +0.0004, Co +0.0025, Zn +0.0007. That splits what two elements cause together equally between them, and would add up to the first part if second order were exact.", "Orbital moments are means over a site's atoms, projected on orthogonalised (Löwdin) atomic orbitals, in second variation, and positive where parallel to the atom's spin.", "The dipolar part is summed over the spin density of the run without spin–orbit coupling. It leaves out each atom's field on itself, taking an atom to be all the points that lie nearest to it.", "In its projected form, r²SCAN sees the spin density only along the direction that is being tested, so a tilt of the spins away from that direction has no exchange field. Symmetry lets the spins cant when they lie along some of these directions. The projected form leaves out the energy of that canting, which can exceed the whole anisotropy, and reverse its sign.", "The finest k-mesh has 1,944 points. The directions' energies are summed on it by tetrahedra, which have no smearing but converge more slowly with the k-mesh. The density, the spin and orbital moments and the elements' shares have a Gaussian smearing of 0.1 eV. The PAW data and the cutoff, of 561 eV, are the defaults of the DFT code."]}, "run_times": {"this_property": ["r²SCAN single point (12 atoms, 243 k-points, spin-polarised): 29 s on 4 vCPUs (Intel Xeon).", "NumPy and SciPy, dipolar sum over the spin density: 7 s on 4 vCPUs (Intel Xeon).", "r²SCAN single point with force-theorem magnetic anisotropy, continued from the converged state (12 atoms, 243 k-points, 1,944-point k-mesh for the non-self-consistent bands, spin-polarised): 5.8 min on 4 vCPUs (Intel Xeon).", "Together these used 26 vCPU-minutes."]}}